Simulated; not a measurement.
{"material": "amorphous Si₆₃Ca₁₄Zn₁₂B₁₁ oxide", "nominal_atomic_percent": {"B": 4.1, "Ca": 5.21, "O": 62.76, "Si": 23.46, "Zn": 4.47}, "how_its_cells_were_made": "The learned potential PET-MAD-S 1.6 cooled 6 melts of about 99 atoms (starting temperature 4000 to 4500 K) at 110 to 120 K/ps, with its pressure corrected to DFT's, to 45% of their starting temperature, and then to 300 K in a few ps. VASP, in r²SCAN+rVV10 without spin, then relaxed each glass's atoms and volume at 0 K. Springs kept the hot anions from pairing. So fast a quench leaves more disorder than a real glass has, and the composition may really crystallise or unmix.", "cell": "Number 1 of 6. One cell's values scatter about the glass's.", "atoms_in_the_cell": {"B": 4, "Ca": 5, "O": 64, "Si": 24, "Zn": 5}, "structure": {"method": "A learned potential's quench, last relaxed in r²SCAN+rVV10 by our DFT code.", "cubic_cell_side_angstrom": 11.277, "positions_angstrom": {"B": [[10.82, 9.5, 2.22], [2.95, 2.32, 3.52], [0.9, 6.55, 6.89], [5.58, 7.65, 10.68]], "Ca": [[5.76, 10.86, 10.55], [7.06, 9.86, 5.56], [10.99, 4.43, 0.66], [4.02, 8.67, 2.63], [7.99, 5.71, 10.41]], "O": [[7.82, 4.53, 5.93], [0.14, 9.99, 3.34], [8.86, 1.91, 6.53], [8.75, 2.27, 3.75], [1.2, 5.07, 9.76], [2.7, 8.96, 4.27], [0.28, 8.86, 1.31], [10.51, 10.83, 8.94], [1.36, 7.59, 6.11], [3.39, 4.29, 8.63], [7.8, 2.98, 10.3], [3.18, 6.84, 9.49], [6.94, 0.55, 3.0], [6.66, 7.52, 9.94], [10.71, 2.92, 5.44], [1.17, 5.27, 6.65], [9.98, 0.26, 4.92], [8.35, 0.44, 10.15], [8.27, 7.51, 1.12], [0.75, 10.16, 5.85], [8.05, 9.79, 8.27], [5.03, 0.01, 6.08], [3.92, 2.29, 6.96], [0.2, 6.91, 8.04], [3.35, 4.88, 11.19], [3.94, 1.66, 4.32], [10.34, 2.25, 10.82], [5.4, 2.64, 9.15], [5.91, 4.41, 11.06], [9.76, 8.95, 5.16], [6.96, 5.91, 2.77], [6.17, 2.35, 5.64], [5.63, 9.02, 7.15], [9.73, 6.31, 5.99], [5.56, 4.63, 4.58], [8.0, 6.18, 8.1], [1.78, 0.57, 8.84], [9.12, 9.3, 10.65], [10.1, 5.71, 10.19], [6.67, 3.22, 2.59], [5.81, 1.69, 0.26], [3.5, 0.27, 10.87], [9.19, 6.99, 3.53], [4.85, 10.65, 1.71], [11.23, 1.96, 7.81], [9.05, 5.07, 1.48], [2.63, 7.98, 0.67], [8.48, 1.72, 1.24], [4.33, 10.9, 8.59], [1.94, 2.98, 4.12], [6.19, 9.35, 3.51], [3.0, 2.21, 2.19], [3.01, 9.61, 6.83], [7.16, 9.95, 1.03], [0.69, 7.54, 10.45], [9.73, 4.25, 7.66], [2.39, 9.45, 9.64], [5.52, 4.38, 7.19], [7.59, 7.75, 5.71], [0.76, 6.18, 1.51], [4.68, 8.71, 10.51], [5.21, 6.79, 0.46], [9.48, 9.72, 2.03], [4.68, 4.87, 2.15]], "Si": [[8.78, 5.4, 6.96], [7.66, 1.95, 2.59], [9.54, 1.81, 5.04], [1.01, 7.53, 0.78], [3.09, 8.22, 10.37], [10.76, 10.14, 4.79], [2.05, 8.98, 5.69], [6.32, 3.98, 5.85], [8.54, 9.09, 0.86], [9.02, 7.46, 5.08], [4.51, 10.13, 7.16], [4.54, 3.38, 7.99], [10.16, 2.83, 7.05], [4.75, 5.24, 0.59], [4.72, 1.58, 5.7], [6.3, 10.46, 2.38], [6.02, 4.63, 3.04], [2.78, 5.28, 9.72], [8.45, 6.31, 2.26], [2.94, 10.99, 9.52], [6.17, 2.87, 10.55], [9.04, 10.36, 9.39], [8.79, 1.81, 10.93], [0.12, 6.32, 9.53]], "Zn": [[0.48, 11.22, 7.49], [7.18, 7.99, 7.96], [1.39, 4.06, 5.37], [0.16, 1.29, 9.65], [4.07, 1.12, 1.22]]}}, "density": {"method": "The volume that VASP's r²SCAN+rVV10 gave after the learned potential's quench.", "known_error": "It was 4% from the measured density (root mean square) in 45 oxide glasses and dense films.", "g_per_cm3": 2.63}, "thermal_conductivity": {"method": "Calculated by the harmonic theory of Allen and Feldman, in r²SCAN+rVV10 without spin, by our plane-wave PAW DFT code. That relaxed the cell's atoms again at its volume, to 0.003 eV/Å, and found its force constants by perturbation theory, at 500 eV and Γ. They were interpolated to 4×4×4 wavevectors, with the long-ranged forces of the Born charges. A mode's diffusivity sums its couplings to the others by the heat flux, and we gave that sum's delta function a Gaussian's standard deviation of 1.4 meV, which is four spacings of the lower half of the modes. The modes have Bose–Einstein statistics, and the structure is frozen at every temperature. Anharmonicity, the long free paths of sound waves, any electrons' heat and a film's interfaces are left out.", "known_error": "It usually reads low, and it failed its check on films. For about 55 bulk oxide glasses at room temperature, it gave a median 0.8 of the measured value, and 0.65 to 1.1 for eight in ten. About a quarter of those were measured as diffusivities, which we multiplied by our own heat capacities. For 19 oxide and nitride films the median was 0.8 too, but that range was 0.5 to 1.6, and it predicted the changes between one laboratory's films no better than assuming none. In–Zn and In–Ga–Zn oxides read 0.45 to 0.75, and no oxide of Hf or Zr could be checked. Other temperatures are nearly unchecked, and the cold values can be much lower still, as Si₃N₄'s was at 100 K.", "cautions": ["Some of these results are doubtful; see the notes after them."], "at_300_k_w_per_m_k": 0.726, "along_x_y_and_z_at_300_k_w_per_m_k": [0.67, 0.752, 0.756], "by_temperature_w_per_m_k": {"100 K": 0.399, "150 K": 0.53, "200 K": 0.618, "250 K": 0.68, "300 K": 0.726, "400 K": 0.789, "500 K": 0.829, "600 K": 0.856}, "notes_on_the_results": {"cautions": ["In this cell, some interpolated modes away from Γ are imaginary, and are left out."]}}, "dielectric_response": {"method": "Perturbation theory in r²SCAN+rVV10 by our DFT code, on a shifted 2×2×2 mesh, with the ions' part from the harmonic modes at Γ. One soft mode can dominate that part in a cell.", "known_error": "These weren't themselves checked against measurements. In 356 oxide cells both constants were a median 2% above those of a method in VASP, whose static constant erred by about 25% against measured oxides. That one was 1.6 to 1.8 times too high for five of nine films with much La or Zr, and only 0.4 to 0.6 of the four highest measured constants, those of Nb₂O₅, SrTa₂O₆, LaLuO₃ and a bismuth borate.", "electronic_dielectric_constant": 2.41, "static_dielectric_constant": 5.84, "mean_born_charges_e": {"B": 2.28, "Ca": 2.35, "O": -1.67, "Si": 3.17, "Zn": 1.98}}, "run_times": ["r²SCAN+rVV10 relaxation, perturbation theory with a field and Allen–Feldman sums in our DFT code (102 atoms): 476 s on 16 vCPUs (AMD EPYC)."]}